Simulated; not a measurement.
{"formula": "Mg8Au3Bi2", "space_group": "Cmmm", "property": "plasma frequency and Fermi velocity", "method": {"name": "r²SCAN", "program": "The DFT code and BoltzTraP2 26.3.1", "known_error": "In our tests on 28 metals, its plasma frequencies missed the measured ones by 13% in the median and were mostly too high, most of all in the magnets Fe and FeSn, at 1.7 and 2.6 times the measured."}, "notes": ["BoltzTraP2 interpolated the bands from 840 irreducible k-points. The sums over the Fermi surface are at 300 K, without spin–orbit coupling. The plasma frequency is Drude's, unscreened. All electrons are taken to have one mean free path λ, which isn't calculated. Correlations that make electrons heavier are left out."], "structure": {"cell": {"a": 9.055, "b": 14.638, "c": 4.511}, "sites": [["Mg", "4i", 0, 0.1055, 0], ["Mg", "4i", 0, 0.3805, 0], ["Mg", "8q", 0.2512, 0.1131, 0.5], ["Au", "2c", 0.5, 0, 0.5], ["Au", "4g", 0.2556, 0, 0], ["Bi", "4j", 0, 0.2413, 0.5]], "relaxed_in": "r²SCAN", "starting_structure": "a calculated one from the Alexandria database"}, "values": {"plasma_frequency_eV": 3.27, "rms_fermi_velocity_1e5_m_per_s": 6.6, "resistivity_times_mean_free_path_1e-16_ohm_m2": 31.4, "lowest_plasma_frequency_eV": 2.96, "highest_plasma_frequency_eV": 3.63, "resistivity_times_mean_free_path_along_best_axis_1e-16_ohm_m2": 25.6, "resistivity_times_mean_free_path_along_worst_axis_1e-16_ohm_m2": 37.7}, "ground_state": {"method": "r²SCAN", "program": "dft", "energy_above_hull_meV_per_atom": 39, "magnetic_order": "none"}, "notes_on_the_results": {"notes": ["The plasma frequency is 3.63 eV along c, 3.18 along b and 2.96 along a, with a root mean square of 3.27. On their own k-mesh, these sums have 0.22 states per eV and atom at the Fermi level.", "The resistivity times λ is 25.6 × 10⁻¹⁶ Ω m² along c, 33.3 along b and 37.7 along a, with a harmonic mean of 31.4."]}, "run_times": {"this_property": ["r²SCAN single point with band energies, 7 runs (13 atoms, 144 k-points): from 10 s (bands at 54 k-points) to 39 s (bands at 320 k-points) on 16 vCPUs (AMD EPYC), summing to 2.8 min.", "BoltzTraP2, band interpolation and Boltzmann transport, 4 runs (13 atoms, 6 bands): from 3 s (54 irreducible k-points) to 6 s (840 irreducible k-points) on 4 vCPUs (AMD EPYC), summing to 18 s.", "Together these used 47 vCPU-minutes."]}}